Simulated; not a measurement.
{"formula": "Ca3SnF2", "space_group": "Cmcm", "property": "Seebeck coefficient against doping and temperature", "of": {"carriers": "electrons"}, "method": {"name": "Boltzmann equation at a constant relaxation time, on HSE06's bands with spin–orbit coupling, as our own script fitted them to its levels and r²SCAN's", "program": "The DFT code and BoltzTraP2 26.3.1", "known_error": "In our only tests with gaps over 1 eV in r²SCAN, on three oxides and TiCoSb, whose gaps reach 2.2 eV, it fell short of all 14 measured coefficients, typically by a third."}, "notes": ["BoltzTraP2 interpolated the bands from 306 k-points that symmetry leaves distinct, and misses further points near the edges by about 1 meV.", "Each mass is that of one parabolic band with as many electrons and the same conductivity or Seebeck coefficient.", "While one sign of carrier conducts, the coefficient depends on how the relaxation time changes with energy, and not on its length. The second set of values has scattering in proportion to the density of states, which in doped crystals missed measurements by more, nearly always falling short, and sometimes had the wrong sign.", "The highest power factor is sought among the dopings of 10¹⁷ to 10²¹ per cm³ that give the coefficient the carriers' own sign, and leave the Fermi level within 0.5 eV of the gap.", "Doping only moves the Fermi level in the static crystal's bands, which is crude at 10²¹ per cm³. Phonon drag and polarons are left out, and whether the crystal can be so doped or so heated isn't calculated.", "The remaining notes are on the crystal's structure and ground state.", "The gap in r²SCAN is typically 20 to 30% too narrow, by our tests."], "caution": "Some of these results are doubtful; see the notes after them.", "structure": {"cell": {"a": 8.976, "b": 11.615, "c": 5.262}, "sites": [["Ca", "4c", 0, 0.1114, 0.25], ["Ca", "8g", 0.2013, 0.3865, 0.25], ["Sn", "4c", 0, 0.6959, 0.25], ["F", "8e", 0.1529, 0, 0]], "relaxed_in": "r²SCAN", "starting_structure": "a calculated one from the Alexandria database"}, "values": {"net_doping_per_cm3": [1e+18, 1e+19, 1e+20, 1e+21], "seebeck_coefficient_microvolt_per_K": {"300 K": [-537, -341, -159, -58], "600 K": [-635, -437, -246, -104], "900 K": [-699, -502, -308, -140]}, "seebeck_coefficient_with_scattering_by_density_of_states_microvolt_per_K": {"300 K": [-464, -273, -121, 34], "600 K": [-568, -371, -182, -11], "900 K": [-621, -424, -229, -53]}, "seebeck_coefficient_by_axis_microvolt_per_K": {"a": {"300 K": [-545, -349, -169, -104], "600 K": [-679, -482, -293, -153], "900 K": [-751, -558, -364, -186]}, "b": {"300 K": [-479, -282, -100, -117], "600 K": [-616, -420, -246, -196], "900 K": [-762, -568, -383, -244]}, "c": {"300 K": [-538, -342, -160, -45], "600 K": [-628, -430, -237, -87], "900 K": [-684, -487, -292, -120]}}, "conductivity_over_relaxation_time_1e18_per_ohm_m_s": {"300 K": [0.055, 0.55, 5.4, 40], "600 K": [0.049, 0.49, 4.7, 36], "900 K": [0.04, 0.4, 3.9, 31]}, "conductivity_over_relaxation_time_by_axis_1e18_per_ohm_m_s": {"a": {"300 K": [0.02, 0.2, 2.0, 25], "600 K": [0.021, 0.21, 2.1, 24], "900 K": [0.022, 0.22, 2.2, 23]}, "b": {"300 K": [0.006, 0.058, 0.41, 2.3], "600 K": [0.0036, 0.035, 0.31, 2.7], "900 K": [0.0033, 0.033, 0.32, 3.3]}, "c": {"300 K": [0.14, 1.4, 14, 93], "600 K": [0.12, 1.2, 12, 81], "900 K": [0.095, 0.95, 9.2, 68]}}, "undoped_seebeck_coefficient_microvolt_per_K": {"900 K": -522}, "undoped_seebeck_coefficient_with_scattering_by_density_of_states_microvolt_per_K": {"900 K": -649}, "undoped_seebeck_coefficient_by_axis_microvolt_per_K": {"a": {"900 K": -68}, "b": {"900 K": -421}, "c": {"900 K": -705}}, "undoped_conductivity_over_relaxation_time_1e18_per_ohm_m_s": {"900 K": 0.0026}, "undoped_conductivity_over_relaxation_time_by_axis_1e18_per_ohm_m_s": {"a": {"900 K": 0.0022}, "b": {"900 K": 0.00024}, "c": {"900 K": 0.0055}}, "undoped_carriers_of_each_sign_per_cm3": {"900 K": 5.1e+16}, "fermi_level_above_the_conduction_band_bottom_eV": {"300 K": [-0.09, -0.03, 0.05, 0.22], "600 K": [-0.25, -0.13, 0.0, 0.19], "900 K": [-0.43, -0.25, -0.07, 0.16]}, "conductivity_mass_in_electron_masses": {"300 K": [0.52, 0.52, 0.52, 0.7], "600 K": [0.58, 0.58, 0.59, 0.78], "900 K": [0.7, 0.7, 0.72, 0.9]}, "seebeck_mass_in_electron_masses": {"300 K": [1.4, 1.4, 1.4, 2.0], "600 K": [1.5, 1.5, 1.5, 1.9], "900 K": [1.7, 1.7, 1.7, 1.9]}, "highest_power_factor_over_relaxation_time_1e10_W_per_m_K2_s": {"300 K": 14, "600 K": 39, "900 K": 62}, "doping_at_that_power_factor_per_cm3": {"300 K": 1e+20, "600 K": 9e+20, "900 K": 8e+20}, "seebeck_coefficient_at_that_power_factor_microvolt_per_K": {"300 K": -146, "600 K": -109, "900 K": -152}, "gap_of_these_bands_eV": 1.39}, "ground_state": {"method": "r²SCAN", "program": "dft", "energy_above_hull_meV_per_atom": 8, "magnetic_order": "none"}, "notes_on_the_results": {"notes": ["The bands are r²SCAN's, corrected by a fit to HSE06's own levels at 38 k-points. Near the edges the fit misses a point that is left out of it by about 6 meV, on average.", "The bands have a gap of 1.39 eV, against a gap of 1.21 eV in r²SCAN with spin–orbit coupling.", "Within 0.3 eV of their bottom, the conduction bands have minima at Γ (one valley), at the zone-boundary point k = (0, 1, 0) (one valley, 0.03 eV higher) and at a point near k = (0.45, 0.02, 0.4) (4 valleys, 0.20 eV higher). Here k is in the reciprocal axes of the conventional cell. Valleys with a barrier of under 15 meV between them count as one.", "The undoped values hang on the gap, and the coefficient above all on the assumption that electrons and holes have the same relaxation time. At 900 K they hold only for a perfect crystal, since a real one's defects can outnumber so few carriers. At 300 and 600 K the gap is too wide for the sums to give them.", "The values without an axis are for grains of all orientations side by side. It can conduct under 5% as well along b as it does at best, so the coefficient there is of little use, and a few carriers of the other sign can set it."]}, "run_times": {"this_property": ["r²SCAN+SOC single point with band energies, 7 runs (12 atoms, 45 k-points): from 7 s (bands at 8 k-points) to 37 s (bands at 75 k-points) on 16 vCPUs (AMD EPYC), summing to 2.9 min.", "Gaussian-process model of a hybrid's correction to the bands, 3 runs: 1 to 2 s each on 4 vCPUs (AMD EPYC), summing to 5 s.", "HSE06+SOC single point with band energies, 2 runs (12 atoms, 16 k-points, light settings): 74 s (bands at 18 k-points) and 91 s (bands at 12 k-points) on 16 vCPUs (Intel Xeon 6975P-C).", "BoltzTraP2, band interpolation and Boltzmann transport (12 atoms, 10 bands, 306 irreducible k-points): 6 s on 4 vCPUs (AMD EPYC).", "BoltzTraP2, band interpolation and search for valleys (12 atoms, 10 bands, 306 irreducible k-points): 3 s on 4 vCPUs (AMD EPYC).", "Together these used 92 vCPU-minutes."]}}